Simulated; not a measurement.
{"formula": "Cs2CaMnF6", "space_group": "Fm-3m", "property": "relaxed structure and formation energy", "method": {"name": "r²SCAN+U (U = 1.7 eV on Mn)", "program": "dft", "known_error": "On oxides and halides with a U in our tests, it missed measured formation enthalpies by 0.03 eV per atom and volumes by 1% on average. Its competing phases and elements may have used any of our builds. Put on one zero, their energies agreed within 0.13 meV per atom in nine of ten, but about one magnetic run in fifty ended in another state."}, "notes": ["A learned potential took the relaxation's first steps, and DFT finished it. No distortion of lower symmetry was looked for, except any that an order of spins or orbitals brings, so the crystal may be unstable against one.", "The hull is built from a list of measured and predicted phases of these elements, in the same method. Most of those were relaxed by a learned potential and then loosely by DFT, which in a few left the potential's cell as it was.", "The energies of the metals with a U, and of O₂, F₂ and Cl₂, each have a shift that is fitted to measured formation enthalpies.", "In our tests on fluorides of Cr and Co, the method favoured the metal's higher valence by about 0.2 eV per metal atom, which bears on the energy above the hull.", "The formation energy is relative to bcc Cs, fcc Ca, Mn's fitted energy and F₂'s fitted energy.", "Our list of phases has no other structure of this formula, so none was compared.", "In our tests on five chlorides and bromides, the gap in r²SCAN with a U was up to 1.5 eV too narrow. We have tested no fluoride, whose gap may be several eV too narrow.", "r²SCAN+U can choose the wrong magnetic order, or give one to a crystal that really has none."], "caution": "Some of these results are doubtful; see the notes after them.", "values": {"formation_energy_eV_per_atom": -3.39, "energy_above_hull_meV_per_atom": 0, "band_gap_eV": 4.96, "gap_is_direct": false, "least_direct_gap_eV": 5.12, "density_g_per_cm3": 4.56, "volume_Å3_per_atom": 17.27, "magnetic_order": "ferromagnetic", "kind_of_order_is_decided_in_this_method": false, "net_moment_μB_per_formula_unit": 5.0, "dimensions_of_bonding": 3, "is_polar": false, "nearest_neighbours_Å": {"Mn–F": 2.15, "Ca–F": 2.27, "Cs–F": 3.13}, "neighbours": {"Cs": "12 F at 3.13 Å [CsF₁₂ cuboctahedron]", "Ca": "6 F at 2.27 Å [CaF₆ octahedron]", "Mn": "6 F at 2.15 Å [MnF₆ octahedron]", "F": "1 Mn at 2.15 Å, 1 Ca at 2.27 Å and 4 Cs at 3.13 Å"}, "shortest_distances_of_other_pairs_Å": {"Cs–Ca": 3.83, "Cs–Mn": 3.83}, "lowest_mixture_of_other_formulas": [{"formula": "Cs3CaMn2F9", "space_group": "P-3m1", "share_of_atoms": 0.75, "formation_energy_eV_per_atom": -3.266, "structure_is_from": "Alexandria"}, {"formula": "CsCaF3", "space_group": "Pm-3m", "share_of_atoms": 0.25, "formation_energy_eV_per_atom": -3.753, "structure_is_from": "the Materials Project"}], "energy_above_that_mixture_meV_per_atom": -2}, "structure": {"cell": {"a": 8.84}, "sites": [["Cs", "8c", 0.25, 0.25, 0.25], ["Ca", "4a", 0, 0, 0], ["Mn", "4b", 0.5, 0.5, 0.5], ["F", "24e", 0.2568, 0, 0]], "relaxed_in": "r²SCAN+U (U = 1.7 eV on Mn)", "before_relaxation": {"source": "a guess, made by putting other elements into another crystal's structure, and relaxing or resizing it with learned potentials", "space_group": "Fm-3m", "cell": {"a": 8.835}, "sites": [["Cs", "8c", 0.25, 0.25, 0.25], ["Ca", "4a", 0, 0, 0], ["Mn", "4b", 0.5, 0.5, 0.5], ["F", "24e", 0.2576, 0, 0]]}}, "notes_on_the_results": {"notes": ["Another state ties with parallel spins, which are shown by convention.", "The lowest orders that were compared lie within 1 meV per magnetic atom of each other, so in this method the crystal would order only below about 10 K, if at all, unless other pairs of spins couple more strongly.", "Through its 6 F, Ca shares corners with 6 Mn. Through its 6 F, Mn shares corners with 6 Ca. That count leaves out Cs.", "The relaxed crystal is itself among the listed phases, one built by analogy with a form of Rb₂CaMnF₆.", "The magnetic order is undecided, since the lowest states are too close to rank with confidence.", "The gap depends on the order: in r²SCAN+U and on the same k-points, another state, with opposed spins and no net moment, has a gap that is 0.26 eV wider.", "Occupations of the d shells' natural orbitals, out of 1 for each spin, with U = 1.7 eV on Mn: Mn, majority 1.00 × 5 and minority 0.07 × 2, 0.02 × 3.", "The band gap is indirect, from L to Γ. Both edges of the gap belong to the majority spin. The least direct gap within one spin lies at Γ."]}, "run_times": {"relaxation_and_ground_state": ["The learned potential PET-OMat, first guess at the structure, which DFT may not use (10 atoms): 9 s on 4 vCPUs (Intel Xeon).", "r²SCAN+U single point, 5 runs (spin-polarised): from 5 s (10 atoms, 4×4×4 k-mesh, light settings) to 13 s (10 atoms, 6×6×6 k-mesh) on 4 vCPUs (AMD EPYC), summing to 42 s.", "r²SCAN+U single point (20 atoms, 108 k-points, spin-polarised): 5 s on 16 vCPUs (AMD EPYC).", "r²SCAN+U relaxation (10 atoms, 4×4×4 k-mesh, spin-polarised, 4 steps): 13 s on 4 vCPUs (AMD EPYC).", "r²SCAN+U single point with band energies, 3 runs (10 atoms, 6×6×6 k-mesh, spin-polarised): from 14 s (bands at 7 k-points) to 20 s (bands at 32 k-points) on 4 vCPUs (AMD EPYC), summing to 50 s.", "Together these used 8.9 vCPU-minutes."]}}